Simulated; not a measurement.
{"material": "amorphous Ca₀.₆Al₀.₄O₁.₂ on GaN", "family": "amorphous insulators on GaN and silicon carbide", "design": {"channel": "GaN", "host": "Ca", "guest": "Al", "share": 0.4, "nitrogen": 0}, "what": "one periodic stack of amorphous Ca₀.₆Al₀.₄O₁.₂ and GaN(0001), with two interfaces", "formula": "Al22Ca33Ga120H18N120O75", "method": "Quenched from the melt with the learned potential PET-MAD, and partly relaxed in r²SCAN with the channel's inner planes held. The barriers use this stack's line-up, HSE06 edges for the channel, and dielectric-dependent PBE0 edges for the vibrating glass. The channel is two mirrored halves, whose backs are capped with hydrogen and face each other across a gap.", "check_against_measurements": {"summary": "Barriers for holes were compared with 18 photoemission values from three groups, mostly of simple oxides on GaN. A change of insulator within one group's values was 0.63 eV off, against 1.03 eV for predicting no change, but among the metal oxides alone it was hardly better than predicting no change. Barriers for electrons failed the same check (1.6 eV off, no better than no change), and oxynitrides, the interface's own dipole and the other properties are unchecked.", "properties": {"barrier for holes": {"bar": "missed, with an error in a change of 0.63 eV, where 0.5 was allowed and predicting no change gives 1.03", "least_change_taken_as_resolved": "0.65 eV"}}, "failed": {"barrier for electrons": "an error in a change of 1.63 eV, against a bar of 0.50 and 1.60 for predicting no change"}}, "known_limit": "Against 12 measured cases on GaN and SiC, ten of this method's conduction edges were within about 0.8 eV, as often high as low. MgO's was about 3 eV too low, and that of an oxide of Al and Ti 1.5 eV too high. So a change in the barrier for electrons between insulators was no better than predicting none.", "caveats": ["By our own rule, a cell is partly crystallised if its cations' strongest Bragg peak is over half a perfect crystal's. Glassy ones have 0.15 to 0.4 of it, and some lie between.", "The hybrid's gaps of these glasses can miss those of real films by about 2 eV either way. Silica's is 9.9 eV against a measured 8.9 (Afanas'ev and Stesmans, 2000), and MgO's barriers on GaN are 2.3 eV for holes and 0.1 for electrons, against a measured 1.2 and 2.8 (Supardan and colleagues, 2019)."], "quench_ps": 13.8, "partly_crystallised": false, "strongest_bragg_peak_of_the_cations": 0.196, "barriers_ev": {"electrons": 1.563, "holes": 1.274}, "r2scan_gap_at_one_k_point_ev": 1.788, "largest_force_left_ev_angstrom": 0.085, "structure_from_learned_potential": {"lattice_angstrom": [[9.567, 5.524, 0.0], [-9.567, 5.524, 0.0], [0.0, 0.0, 48.832]], "sites_fractional": [["Ga", 0.0022, 0.4997, 0.5663], ["Ga", 0.1708, 0.8338, 0.5773], ["Ga", 0.003, 0.0013, 0.5751], ["Ga", 0.1684, 0.3325, 0.5729], ["Ga", 0.3352, 0.6635, 0.5762], ["Ga", 0.3341, 0.1687, 0.5767], ["Ga", 0.5041, 0.5012, 0.5751], ["Ga", 0.6687, 0.8334, 0.5761], ["Ga", 0.5041, 0.0039, 0.5758], ["Ga", 0.6675, 0.3345, 0.5735], ["Ga", 0.8375, 0.6677, 0.5768], ["Ga", 0.8355, 0.1652, 0.5732], ["N", 0.1708, 0.6672, 0.5618], ["N", 0.3364, 0.0017, 0.5628], ["N", 0.1692, 0.1663, 0.561], ["N", 0.3375, 0.5014, 0.5609], ["N", 0.4995, 0.8341, 0.5629], ["N", 0.501, 0.3338, 0.5616], ["N", 0.6712, 0.6674, 0.5623], ["N", 0.8345, 0.9985, 0.5612], ["N", 0.6681, 0.1674, 0.5609], ["N", 0.8351, 0.5011, 0.5609], ["N", 0.0038, 0.8326, 0.5625], ["N", 0.0011, 0.3323, 0.5601], ["Ga", 0.1701, 0.6698, 0.521], ["Ga", 0.334, 0.0008, 0.5225], ["Ga", 0.1672, 0.1658, 0.5215], ["Ga", 0.3345, 0.5008, 0.5214], ["Ga", 0.5004, 0.8338, 0.5223], ["Ga", 0.4989, 0.333, 0.5217], ["Ga", 0.6673, 0.6669, 0.5221], ["Ga", 0.8334, 0.9988, 0.5216], ["Ga", 0.6661, 0.1661, 0.5213], ["Ga", 0.8314, 0.5006, 0.5205], ["Ga", 0.0006, 0.8332, 0.5224], ["Ga", 0.0001, 0.3312, 0.5199], ["N", 0.0, 0.5, 0.5083], ["N", 0.1667, 0.8333, 0.5083], ["N", 0.0, 0.0, 0.5083], ["N", 0.1667, 0.3333, 0.5083], ["N", 0.3333, 0.6667, 0.5083], ["N", 0.3333, 0.1667, 0.5083], ["N", 0.5, 0.5, 0.5083], ["N", 0.6667, 0.8333, 0.5083], ["N", 0.5, 0.0, 0.5083], ["N", 0.6667, 0.3333, 0.5083], ["N", 0.8333, 0.6667, 0.5083], ["N", 0.8333, 0.1667, 0.5083], ["Ga", 0.0, 0.5, 0.4682], ["Ga", 0.1667, 0.8333, 0.4682], ["Ga", 0.0, 0.0, 0.4682], ["Ga", 0.1667, 0.3333, 0.4682], ["Ga", 0.3333, 0.6667, 0.4682], ["Ga", 0.3333, 0.1667, 0.4682], ["Ga", 0.5, 0.5, 0.4682], ["Ga", 0.6667, 0.8333, 0.4682], ["Ga", 0.5, 0.0, 0.4682], ["Ga", 0.6667, 0.3333, 0.4682], ["Ga", 0.8333, 0.6667, 0.4682], ["Ga", 0.8333, 0.1667, 0.4682], ["N", 0.1667, 0.6667, 0.4551], ["N", 0.3333, 1.0, 0.4551], ["N", 0.1667, 0.1667, 0.4551], ["N", 0.3333, 0.5, 0.4551], ["N", 0.5, 0.8333, 0.4551], ["N", 0.5, 0.3333, 0.4551], ["N", 0.6667, 0.6667, 0.4551], ["N", 0.8333, 1.0, 0.4551], ["N", 0.6667, 0.1667, 0.4551], ["N", 0.8333, 0.5, 0.4551], ["N", 0.0, 0.8333, 0.4551], ["N", 1.0, 0.3333, 0.4551], ["Ga", 0.1667, 0.6667, 0.415], ["Ga", 0.3333, 1.0, 0.415], ["Ga", 0.1667, 0.1667, 0.415], ["Ga", 0.3333, 0.5, 0.415], ["Ga", 0.5, 0.8333, 0.415], ["Ga", 0.5, 0.3333, 0.415], ["Ga", 0.6667, 0.6667, 0.415], ["Ga", 0.8333, 1.0, 0.415], ["Ga", 0.6667, 0.1667, 0.415], ["Ga", 0.8333, 0.5, 0.415], ["Ga", 0.0, 0.8333, 0.415], ["Ga", 1.0, 0.3333, 0.415], ["N", 0.0, 0.5, 0.4019], ["N", 0.1667, 0.8333, 0.4019], ["N", 0.0, 0.0, 0.4019], ["N", 0.1667, 0.3333, 0.4019], ["N", 0.3333, 0.6667, 0.4019], ["N", 0.3333, 0.1667, 0.4019], ["N", 0.5, 0.5, 0.4019], ["N", 0.6667, 0.8333, 0.4019], ["N", 0.5, 0.0, 0.4019], ["N", 0.6667, 0.3333, 0.4019], ["N", 0.8333, 0.6667, 0.4019], ["N", 0.8333, 0.1667, 0.4019], ["Ga", 0.0, 0.5, 0.3618], ["Ga", 0.1667, 0.8333, 0.3618], ["Ga", 0.0, 0.0, 0.3618], ["Ga", 0.1667, 0.3333, 0.3618], ["Ga", 0.3333, 0.6667, 0.3618], ["Ga", 0.3333, 0.1667, 0.3618], ["Ga", 0.5, 0.5, 0.3618], ["Ga", 0.6667, 0.8333, 0.3618], ["Ga", 0.5, 0.0, 0.3618], ["Ga", 0.6667, 0.3333, 0.3618], ["Ga", 0.8333, 0.6667, 0.3618], ["Ga", 0.8333, 0.1667, 0.3618], ["N", 0.1667, 0.6667, 0.3487], ["N", 0.3333, 1.0, 0.3487], ["N", 0.1667, 0.1667, 0.3487], ["N", 0.3333, 0.5, 0.3487], ["N", 0.5, 0.8333, 0.3487], ["N", 0.5, 0.3333, 0.3487], ["N", 0.6667, 0.6667, 0.3487], ["N", 0.8333, 1.0, 0.3487], ["N", 0.6667, 0.1667, 0.3487], ["N", 0.8333, 0.5, 0.3487], ["N", 0.0, 0.8333, 0.3487], ["N", 1.0, 0.3333, 0.3487], ["H", 0.3333, 1.0, 0.3278], ["H", 0.1667, 0.1667, 0.3278], ["H", 0.3333, 0.5, 0.3278], ["H", 0.5, 0.8333, 0.3278], ["H", 0.6667, 0.6667, 0.3278], ["H", 0.6667, 0.1667, 0.3278], ["H", 0.8333, 0.5, 0.3278], ["H", 0.0, 0.8333, 0.3278], ["H", 1.0, 0.3333, 0.3278], ["Ga", 0.0002, 0.5046, 0.0009], ["Ga", 0.1672, 0.8372, 0.0001], ["Ga", 0.9961, 0.9996, 0.9982], ["Ga", 0.1663, 0.3379, 0.9977], ["Ga", 0.3333, 0.6722, 0.999], ["Ga", 0.3369, 0.1685, 0.0008], ["Ga", 0.4997, 0.5025, 0.0006], ["Ga", 0.6685, 0.837, 0.0003], ["Ga", 0.5007, 0.0017, 0.002], ["Ga", 0.6666, 0.3363, 0.0021], ["Ga", 0.8327, 0.665, 0.9987], ["Ga", 0.8362, 0.1717, 0.0027], ["N", 0.1666, 0.6696, 0.013], ["N", 0.3334, 0.0025, 0.0144], ["N", 0.1652, 0.1685, 0.0109], ["N", 0.3318, 0.5032, 0.012], ["N", 0.5016, 0.8338, 0.0138], ["N", 0.5002, 0.3367, 0.0142], ["N", 0.6678, 0.6691, 0.0126], ["N", 0.8349, 0.0029, 0.0136], ["N", 0.668, 0.17, 0.0137], ["N", 0.8335, 0.5014, 0.0141], ["N", 0.9982, 0.8353, 0.012], ["N", 0.0035, 0.3388, 0.0135], ["Ga", 0.1671, 0.6672, 0.053], ["Ga", 0.333, 0.0002, 0.0537], ["Ga", 0.166, 0.1669, 0.0521], ["Ga", 0.3327, 0.5004, 0.0525], ["Ga", 0.5002, 0.8327, 0.0533], ["Ga", 0.4998, 0.3338, 0.0537], ["Ga", 0.6673, 0.667, 0.0528], ["Ga", 0.8338, 0.9997, 0.0534], ["Ga", 0.6667, 0.167, 0.0538], ["Ga", 0.8338, 0.5007, 0.0535], ["Ga", 0.9997, 0.8336, 0.0525], ["Ga", 0.0015, 0.3347, 0.0533], ["N", 0.0, 0.5, 0.0663], ["N", 0.1667, 0.8333, 0.0663], ["N", 0.0, 0.0, 0.0663], ["N", 0.1667, 0.3333, 0.0663], ["N", 0.3333, 0.6667, 0.0663], ["N", 0.3333, 0.1667, 0.0663], ["N", 0.5, 0.5, 0.0663], ["N", 0.6667, 0.8333, 0.0663], ["N", 0.5, 0.0, 0.0663], ["N", 0.6667, 0.3333, 0.0663], ["N", 0.8333, 0.6667, 0.0663], ["N", 0.8333, 0.1667, 0.0663], ["Ga", 0.0, 0.5, 0.1064], ["Ga", 0.1667, 0.8333, 0.1064], ["Ga", 0.0, 0.0, 0.1064], ["Ga", 0.1667, 0.3333, 0.1064], ["Ga", 0.3333, 0.6667, 0.1064], ["Ga", 0.3333, 0.1667, 0.1064], ["Ga", 0.5, 0.5, 0.1064], ["Ga", 0.6667, 0.8333, 0.1064], ["Ga", 0.5, 0.0, 0.1064], ["Ga", 0.6667, 0.3333, 0.1064], ["Ga", 0.8333, 0.6667, 0.1064], ["Ga", 0.8333, 0.1667, 0.1064], ["N", 0.1667, 0.6667, 0.1195], ["N", 0.3333, 1.0, 0.1195], ["N", 0.1667, 0.1667, 0.1195], ["N", 0.3333, 0.5, 0.1195], ["N", 0.5, 0.8333, 0.1195], ["N", 0.5, 0.3333, 0.1195], ["N", 0.6667, 0.6667, 0.1195], ["N", 0.8333, 1.0, 0.1195], ["N", 0.6667, 0.1667, 0.1195], ["N", 0.8333, 0.5, 0.1195], ["N", 0.0, 0.8333, 0.1195], ["N", 1.0, 0.3333, 0.1195], ["Ga", 0.1667, 0.6667, 0.1596], ["Ga", 0.3333, 1.0, 0.1596], ["Ga", 0.1667, 0.1667, 0.1596], ["Ga", 0.3333, 0.5, 0.1596], ["Ga", 0.5, 0.8333, 0.1596], ["Ga", 0.5, 0.3333, 0.1596], ["Ga", 0.6667, 0.6667, 0.1596], ["Ga", 0.8333, 1.0, 0.1596], ["Ga", 0.6667, 0.1667, 0.1596], ["Ga", 0.8333, 0.5, 0.1596], ["Ga", 0.0, 0.8333, 0.1596], ["Ga", 1.0, 0.3333, 0.1596], ["N", 0.0, 0.5, 0.1727], ["N", 0.1667, 0.8333, 0.1727], ["N", 0.0, 0.0, 0.1727], ["N", 0.1667, 0.3333, 0.1727], ["N", 0.3333, 0.6667, 0.1727], ["N", 0.3333, 0.1667, 0.1727], ["N", 0.5, 0.5, 0.1727], ["N", 0.6667, 0.8333, 0.1727], ["N", 0.5, 0.0, 0.1727], ["N", 0.6667, 0.3333, 0.1727], ["N", 0.8333, 0.6667, 0.1727], ["N", 0.8333, 0.1667, 0.1727], ["Ga", 0.0, 0.5, 0.2127], ["Ga", 0.1667, 0.8333, 0.2127], ["Ga", 0.0, 0.0, 0.2127], ["Ga", 0.1667, 0.3333, 0.2127], ["Ga", 0.3333, 0.6667, 0.2127], ["Ga", 0.3333, 0.1667, 0.2127], ["Ga", 0.5, 0.5, 0.2127], ["Ga", 0.6667, 0.8333, 0.2127], ["Ga", 0.5, 0.0, 0.2127], ["Ga", 0.6667, 0.3333, 0.2127], ["Ga", 0.8333, 0.6667, 0.2127], ["Ga", 0.8333, 0.1667, 0.2127], ["N", 0.1667, 0.6667, 0.2259], ["N", 0.3333, 1.0, 0.2259], ["N", 0.1667, 0.1667, 0.2259], ["N", 0.3333, 0.5, 0.2259], ["N", 0.5, 0.8333, 0.2259], ["N", 0.5, 0.3333, 0.2259], ["N", 0.6667, 0.6667, 0.2259], ["N", 0.8333, 1.0, 0.2259], ["N", 0.6667, 0.1667, 0.2259], ["N", 0.8333, 0.5, 0.2259], ["N", 0.0, 0.8333, 0.2259], ["N", 1.0, 0.3333, 0.2259], ["H", 0.3333, 1.0, 0.2467], ["H", 0.1667, 0.1667, 0.2467], ["H", 0.3333, 0.5, 0.2467], ["H", 0.5, 0.8333, 0.2467], ["H", 0.6667, 0.6667, 0.2467], ["H", 0.6667, 0.1667, 0.2467], ["H", 0.8333, 0.5, 0.2467], ["H", 0.0, 0.8333, 0.2467], ["H", 1.0, 0.3333, 0.2467], ["O", 0.4669, 0.8403, 0.7182], ["O", 0.901, 0.299, 0.7792], ["O", 0.303, 0.408, 0.6564], ["O", 0.4949, 0.9943, 0.965], ["Al", 0.3412, 0.8563, 0.9504], ["O", 0.8428, 0.6486, 0.6139], ["O", 0.5329, 0.3441, 0.9149], ["O", 0.491, 0.5246, 0.7365], ["O", 0.1749, 0.3261, 0.7505], ["O", 0.8277, 0.5599, 0.9131], ["O", 0.0653, 0.3757, 0.9131], ["Ca", 0.5146, 0.0636, 0.7149], ["Ca", 0.88, 0.2337, 0.8884], ["O", 0.7808, 0.2601, 0.8504], ["Al", 0.6027, 0.8507, 0.6963], ["O", 0.5338, 0.0325, 0.6152], ["Al", 0.2611, 0.924, 0.8895], ["Ca", 0.8473, 0.1278, 0.7453], ["O", 0.6747, 0.6759, 0.7809], ["Al", 0.3723, 0.2641, 0.8937], ["Ca", 0.5374, 0.185, 0.8484], ["Al", 0.6936, 0.1901, 0.6236], ["Ca", 0.4591, 0.5035, 0.6898], ["O", 0.412, 0.6347, 0.8559], ["Al", 0.9693, 0.3379, 0.9456], ["O", 0.2669, 0.9494, 0.7176], ["O", 0.0927, 0.8573, 0.9057], ["O", 0.1853, 0.8256, 0.6141], ["O", 0.3613, 0.8999, 0.9156], ["O", 0.0104, 0.0316, 0.746], ["O", 0.7589, 0.2244, 0.7137], ["O", 0.49, 0.4945, 0.6131], ["Ca", 0.9506, 0.9743, 0.6976], ["O", 0.0783, 0.2539, 0.8267], ["O", 0.9726, 0.9922, 0.9587], ["O", 0.2861, 0.1677, 0.7697], ["O", 0.441, 0.2479, 0.8161], ["Al", 0.8187, 0.4758, 0.9459], ["Ca", 0.3368, 0.006, 0.6378], ["Ca", 0.1199, 0.3851, 0.7893], ["Ca", 0.7963, 0.4602, 0.7023], ["Ca", 0.163, 0.182, 0.6388], ["O", 0.8517, 0.1735, 0.9645], ["O", 0.2689, 0.5306, 0.7092], ["Al", 0.8376, 0.4397, 0.848], ["O", 0.1404, 0.3524, 0.9601], ["O", 0.0026, 0.5214, 0.8636], ["O", 0.6035, 0.3994, 0.7741], ["O", 0.173, 0.3469, 0.6097], ["Ca", 0.5118, 0.6763, 0.9398], ["Ca", 0.1911, 0.1265, 0.8148], ["O", 0.3492, 0.5308, 0.9109], ["O", 0.6574, 0.3472, 0.9633], ["O", 0.3363, 0.1741, 0.6143], ["O", 0.3287, 0.5911, 0.7682], ["Ca", 0.1772, 0.4706, 0.8502], ["Ca", 0.2163, 0.7101, 0.7128], ["Al", 0.2472, 0.678, 0.7808], ["Al", 0.6385, 0.5485, 0.7551], ["Al", 0.2766, 0.0751, 0.6934], ["Al", 0.4562, 0.5588, 0.8818], ["Ca", 0.1779, 0.0335, 0.9393], ["O", 0.3434, 0.7039, 0.9615], ["O", 0.0065, 0.0101, 0.6122], ["O", 0.6881, 0.4389, 0.8625], ["Al", 0.6673, 0.4924, 0.8948], ["O", 0.2388, 0.2392, 0.9161], ["O", 0.5655, 0.0317, 0.8238], ["O", 0.8535, 0.851, 0.6619], ["Al", 0.8274, 0.0153, 0.949], ["O", 0.381, 0.8466, 0.7875], ["O", 0.6267, 0.6294, 0.8981], ["O", 0.7361, 0.8933, 0.7209], ["O", 0.2427, 0.8275, 0.8603], ["O", 0.7549, 0.265, 0.6561], ["Al", 0.7833, 0.1684, 0.6813], ["Al", 0.18, 0.1753, 0.743], ["Al", 0.5402, 0.0061, 0.7883], ["O", 0.9731, 0.4848, 0.9627], ["O", 0.4924, 0.4884, 0.9626], ["Ca", 0.6261, 0.1256, 0.9327], ["O", 0.6641, 0.8327, 0.6133], ["Ca", 0.0109, 0.8395, 0.6363], ["O", 0.8469, 0.5303, 0.8174], ["Ca", 0.2405, 0.9331, 0.7639], ["O", 0.8327, 0.6346, 0.9621], ["O", 0.7856, 0.0438, 0.9162], ["Ca", 0.87, 0.7733, 0.9258], ["O", 0.4158, 0.3931, 0.8696], ["O", 0.0062, 0.5442, 0.6814], ["O", 0.6466, 0.9956, 0.6737], ["O", 0.6912, 0.8557, 0.9623], ["O", 0.6784, 0.3318, 0.6112], ["O", 0.1583, 0.0045, 0.6662], ["Ca", 0.1093, 0.4071, 0.6785], ["Ca", 0.8591, 0.4952, 0.6421], ["Ca", 0.8736, 0.4828, 0.7727], ["O", 0.6708, 0.4941, 0.6692], ["Ca", 0.4951, 0.8245, 0.6374], ["O", 0.4946, 0.1066, 0.7675], ["Al", 0.4613, 0.2355, 0.7805], ["O", 0.3369, 0.6394, 0.6139], ["O", 0.4406, 0.1455, 0.677], ["Ca", 0.6808, 0.671, 0.6416], ["Ca", 0.6193, 0.5009, 0.8176], ["O", 0.8013, 0.5929, 0.7405], ["O", 0.1918, 0.8568, 0.963], ["Ca", 0.8355, 0.0079, 0.637], ["O", 0.3643, 0.188, 0.9634], ["Al", 0.5022, 0.344, 0.951], ["Al", 0.3291, 0.4814, 0.6235], ["Ca", 0.5156, 0.3283, 0.642], ["Ca", 0.0681, 0.7222, 0.8282], ["O", 0.3543, 0.1067, 0.8823], ["Al", 0.2157, 0.379, 0.9259], ["O", 0.8214, 0.3287, 0.9256], ["O", 0.8321, 0.1776, 0.6104], ["Ca", 0.8198, 0.1533, 0.8144], ["O", 0.5393, 0.7141, 0.6721], ["O", 0.0816, 0.897, 0.8004], ["O", 0.2463, 0.1972, 0.7101], ["O", 0.6846, 0.9956, 0.7772], ["O", 0.1831, 0.6025, 0.8132], ["O", 0.9443, 0.1701, 0.6769], ["Al", 0.3137, 0.4879, 0.74], ["Ca", 0.4014, 0.8055, 0.8358], ["Ca", 0.5647, 0.7821, 0.7558], ["Ca", 0.0624, 0.6231, 0.9029], ["Ca", 0.9016, 0.8233, 0.7678], ["O", 0.1215, 0.6796, 0.7595]]}, "structure_after_r2scan": {"lattice_angstrom": [[9.567, 5.524, 0.0], [-9.567, 5.524, 0.0], [0.0, 0.0, 48.832]], "sites_fractional": [["Ga", 0.0015, 0.4989, 0.5668], ["Ga", 0.1703, 0.8332, 0.577], ["Ga", 0.0016, 0.0003, 0.575], ["Ga", 0.1672, 0.3308, 0.573], ["Ga", 0.3333, 0.6611, 0.5761], ["Ga", 0.3336, 0.1674, 0.5766], ["Ga", 0.5022, 0.4995, 0.5752], ["Ga", 0.6676, 0.8322, 0.5759], ["Ga", 0.5027, 0.0025, 0.5755], ["Ga", 0.6662, 0.3334, 0.5734], ["Ga", 0.8361, 0.6656, 0.5767], ["Ga", 0.8342, 0.1646, 0.5733], ["N", 0.1701, 0.6663, 0.5618], ["N", 0.3358, 0.0011, 0.5626], ["N", 0.1686, 0.1651, 0.5611], ["N", 0.336, 0.4995, 0.5609], ["N", 0.4982, 0.8324, 0.5629], ["N", 0.4999, 0.3329, 0.5617], ["N", 0.6697, 0.6659, 0.5623], ["N", 0.8334, 0.998, 0.5612], ["N", 0.6671, 0.1665, 0.5608], ["N", 0.8342, 0.4996, 0.5609], ["N", 0.0026, 0.8316, 0.5625], ["N", 0.0003, 0.3313, 0.5602], ["Ga", 0.1699, 0.6696, 0.5211], ["Ga", 0.3339, 0.0008, 0.5224], ["Ga", 0.1673, 0.1657, 0.5216], ["Ga", 0.3345, 0.5005, 0.5215], ["Ga", 0.5001, 0.8336, 0.5224], ["Ga", 0.4987, 0.333, 0.5218], ["Ga", 0.6671, 0.6667, 0.5223], ["Ga", 0.8333, 0.9988, 0.5216], ["Ga", 0.666, 0.166, 0.5213], ["Ga", 0.8314, 0.5005, 0.5207], ["Ga", 0.0004, 0.8331, 0.5225], ["Ga", 0.0001, 0.3312, 0.5202], ["N", 0.0, 0.5, 0.5083], ["N", 0.1667, 0.8333, 0.5083], ["N", 0.0, 0.0, 0.5083], ["N", 0.1667, 0.3333, 0.5083], ["N", 0.3333, 0.6667, 0.5083], ["N", 0.3333, 0.1667, 0.5083], ["N", 0.5, 0.5, 0.5083], ["N", 0.6667, 0.8333, 0.5083], ["N", 0.5, 0.0, 0.5083], ["N", 0.6667, 0.3333, 0.5083], ["N", 0.8333, 0.6667, 0.5083], ["N", 0.8333, 0.1667, 0.5083], ["Ga", 0.0, 0.5, 0.4682], ["Ga", 0.1667, 0.8333, 0.4682], ["Ga", 0.0, 0.0, 0.4682], ["Ga", 0.1667, 0.3333, 0.4682], ["Ga", 0.3333, 0.6667, 0.4682], ["Ga", 0.3333, 0.1667, 0.4682], ["Ga", 0.5, 0.5, 0.4682], ["Ga", 0.6667, 0.8333, 0.4682], ["Ga", 0.5, 0.0, 0.4682], ["Ga", 0.6667, 0.3333, 0.4682], ["Ga", 0.8333, 0.6667, 0.4682], ["Ga", 0.8333, 0.1667, 0.4682], ["N", 0.1667, 0.6667, 0.4551], ["N", 0.3333, 1.0, 0.4551], ["N", 0.1667, 0.1667, 0.4551], ["N", 0.3333, 0.5, 0.4551], ["N", 0.5, 0.8333, 0.4551], ["N", 0.5, 0.3333, 0.4551], ["N", 0.6667, 0.6667, 0.4551], ["N", 0.8333, 1.0, 0.4551], ["N", 0.6667, 0.1667, 0.4551], ["N", 0.8333, 0.5, 0.4551], ["N", 0.0, 0.8333, 0.4551], ["N", 1.0, 0.3333, 0.4551], ["Ga", 0.1667, 0.6667, 0.415], ["Ga", 0.3333, 1.0, 0.415], ["Ga", 0.1667, 0.1667, 0.415], ["Ga", 0.3333, 0.5, 0.415], ["Ga", 0.5, 0.8333, 0.415], ["Ga", 0.5, 0.3333, 0.415], ["Ga", 0.6667, 0.6667, 0.415], ["Ga", 0.8333, 1.0, 0.415], ["Ga", 0.6667, 0.1667, 0.415], ["Ga", 0.8333, 0.5, 0.415], ["Ga", 0.0, 0.8333, 0.415], ["Ga", 1.0, 0.3333, 0.415], ["N", 0.0, 0.5, 0.4019], ["N", 0.1667, 0.8333, 0.4019], ["N", 0.0, 0.0, 0.4019], ["N", 0.1667, 0.3333, 0.4019], ["N", 0.3333, 0.6667, 0.4019], ["N", 0.3333, 0.1667, 0.4019], ["N", 0.5, 0.5, 0.4019], ["N", 0.6667, 0.8333, 0.4019], ["N", 0.5, 0.0, 0.4019], ["N", 0.6667, 0.3333, 0.4019], ["N", 0.8333, 0.6667, 0.4019], ["N", 0.8333, 0.1667, 0.4019], ["Ga", 0.0, 0.5, 0.3618], ["Ga", 0.1667, 0.8333, 0.3618], ["Ga", 0.0, 0.0, 0.3618], ["Ga", 0.1667, 0.3333, 0.3618], ["Ga", 0.3333, 0.6667, 0.3618], ["Ga", 0.3333, 0.1667, 0.3618], ["Ga", 0.5, 0.5, 0.3618], ["Ga", 0.6667, 0.8333, 0.3618], ["Ga", 0.5, 0.0, 0.3618], ["Ga", 0.6667, 0.3333, 0.3618], ["Ga", 0.8333, 0.6667, 0.3618], ["Ga", 0.8333, 0.1667, 0.3618], ["N", 0.1667, 0.6667, 0.3487], ["N", 0.3333, 1.0, 0.3487], ["N", 0.1667, 0.1667, 0.3487], ["N", 0.3333, 0.5, 0.3487], ["N", 0.5, 0.8333, 0.3487], ["N", 0.5, 0.3333, 0.3487], ["N", 0.6667, 0.6667, 0.3487], ["N", 0.8333, 1.0, 0.3487], ["N", 0.6667, 0.1667, 0.3487], ["N", 0.8333, 0.5, 0.3487], ["N", 0.0, 0.8333, 0.3487], ["N", 1.0, 0.3333, 0.3487], ["H", 0.3333, 1.0, 0.3278], ["H", 0.1667, 0.1667, 0.3278], ["H", 0.3333, 0.5, 0.3278], ["H", 0.5, 0.8333, 0.3278], ["H", 0.6667, 0.6667, 0.3278], ["H", 0.6667, 0.1667, 0.3278], ["H", 0.8333, 0.5, 0.3278], ["H", 0.0, 0.8333, 0.3278], ["H", 1.0, 0.3333, 0.3278], ["Ga", 0.9991, 0.5028, 0.0005], ["Ga", 0.1664, 0.836, 0.0002], ["Ga", 0.9945, 0.9983, 0.9982], ["Ga", 0.1651, 0.3366, 0.9975], ["Ga", 0.3323, 0.671, 0.9988], ["Ga", 0.3359, 0.1675, 0.0007], ["Ga", 0.4989, 0.5012, 0.0003], ["Ga", 0.667, 0.8353, 0.0], ["Ga", 0.4998, 0.0007, 0.0018], ["Ga", 0.6657, 0.3357, 0.0017], ["Ga", 0.8323, 0.6636, 0.9985], ["Ga", 0.8353, 0.1706, 0.0024], ["N", 0.1655, 0.6682, 0.0129], ["N", 0.3331, 0.0018, 0.0143], ["N", 0.1641, 0.1673, 0.0109], ["N", 0.3311, 0.5022, 0.0118], ["N", 0.5007, 0.833, 0.0137], ["N", 0.4997, 0.3359, 0.0141], ["N", 0.6673, 0.6679, 0.0124], ["N", 0.8335, 0.0016, 0.0134], ["N", 0.6674, 0.1695, 0.0135], ["N", 0.8328, 0.5001, 0.0139], ["N", 0.9973, 0.8342, 0.012], ["N", 0.0025, 0.3375, 0.0134], ["Ga", 0.1669, 0.667, 0.0529], ["Ga", 0.3331, 0.0002, 0.0536], ["Ga", 0.1658, 0.1668, 0.0521], ["Ga", 0.3326, 0.5003, 0.0524], ["Ga", 0.5001, 0.8327, 0.0532], ["Ga", 0.4998, 0.3338, 0.0536], ["Ga", 0.6671, 0.6668, 0.0526], ["Ga", 0.8335, 0.9996, 0.0533], ["Ga", 0.6665, 0.167, 0.0536], ["Ga", 0.8336, 0.5005, 0.0534], ["Ga", 0.9994, 0.8335, 0.0524], ["Ga", 0.0013, 0.3346, 0.0532], ["N", 0.0, 0.5, 0.0663], ["N", 0.1667, 0.8333, 0.0663], ["N", 0.0, 0.0, 0.0663], ["N", 0.1667, 0.3333, 0.0663], ["N", 0.3333, 0.6667, 0.0663], ["N", 0.3333, 0.1667, 0.0663], ["N", 0.5, 0.5, 0.0663], ["N", 0.6667, 0.8333, 0.0663], ["N", 0.5, 0.0, 0.0663], ["N", 0.6667, 0.3333, 0.0663], ["N", 0.8333, 0.6667, 0.0663], ["N", 0.8333, 0.1667, 0.0663], ["Ga", 0.0, 0.5, 0.1064], ["Ga", 0.1667, 0.8333, 0.1064], ["Ga", 0.0, 0.0, 0.1064], ["Ga", 0.1667, 0.3333, 0.1064], ["Ga", 0.3333, 0.6667, 0.1064], ["Ga", 0.3333, 0.1667, 0.1064], ["Ga", 0.5, 0.5, 0.1064], ["Ga", 0.6667, 0.8333, 0.1064], ["Ga", 0.5, 0.0, 0.1064], ["Ga", 0.6667, 0.3333, 0.1064], ["Ga", 0.8333, 0.6667, 0.1064], ["Ga", 0.8333, 0.1667, 0.1064], ["N", 0.1667, 0.6667, 0.1195], ["N", 0.3333, 1.0, 0.1195], ["N", 0.1667, 0.1667, 0.1195], ["N", 0.3333, 0.5, 0.1195], ["N", 0.5, 0.8333, 0.1195], ["N", 0.5, 0.3333, 0.1195], ["N", 0.6667, 0.6667, 0.1195], ["N", 0.8333, 1.0, 0.1195], ["N", 0.6667, 0.1667, 0.1195], ["N", 0.8333, 0.5, 0.1195], ["N", 0.0, 0.8333, 0.1195], ["N", 1.0, 0.3333, 0.1195], ["Ga", 0.1667, 0.6667, 0.1596], ["Ga", 0.3333, 1.0, 0.1596], ["Ga", 0.1667, 0.1667, 0.1596], ["Ga", 0.3333, 0.5, 0.1596], ["Ga", 0.5, 0.8333, 0.1596], ["Ga", 0.5, 0.3333, 0.1596], ["Ga", 0.6667, 0.6667, 0.1596], ["Ga", 0.8333, 1.0, 0.1596], ["Ga", 0.6667, 0.1667, 0.1596], ["Ga", 0.8333, 0.5, 0.1596], ["Ga", 0.0, 0.8333, 0.1596], ["Ga", 1.0, 0.3333, 0.1596], ["N", 0.0, 0.5, 0.1727], ["N", 0.1667, 0.8333, 0.1727], ["N", 0.0, 0.0, 0.1727], ["N", 0.1667, 0.3333, 0.1727], ["N", 0.3333, 0.6667, 0.1727], ["N", 0.3333, 0.1667, 0.1727], ["N", 0.5, 0.5, 0.1727], ["N", 0.6667, 0.8333, 0.1727], ["N", 0.5, 0.0, 0.1727], ["N", 0.6667, 0.3333, 0.1727], ["N", 0.8333, 0.6667, 0.1727], ["N", 0.8333, 0.1667, 0.1727], ["Ga", 0.0, 0.5, 0.2127], ["Ga", 0.1667, 0.8333, 0.2127], ["Ga", 0.0, 0.0, 0.2127], ["Ga", 0.1667, 0.3333, 0.2127], ["Ga", 0.3333, 0.6667, 0.2127], ["Ga", 0.3333, 0.1667, 0.2127], ["Ga", 0.5, 0.5, 0.2127], ["Ga", 0.6667, 0.8333, 0.2127], ["Ga", 0.5, 0.0, 0.2127], ["Ga", 0.6667, 0.3333, 0.2127], ["Ga", 0.8333, 0.6667, 0.2127], ["Ga", 0.8333, 0.1667, 0.2127], ["N", 0.1667, 0.6667, 0.2259], ["N", 0.3333, 1.0, 0.2259], ["N", 0.1667, 0.1667, 0.2259], ["N", 0.3333, 0.5, 0.2259], ["N", 0.5, 0.8333, 0.2259], ["N", 0.5, 0.3333, 0.2259], ["N", 0.6667, 0.6667, 0.2259], ["N", 0.8333, 1.0, 0.2259], ["N", 0.6667, 0.1667, 0.2259], ["N", 0.8333, 0.5, 0.2259], ["N", 0.0, 0.8333, 0.2259], ["N", 1.0, 0.3333, 0.2259], ["H", 0.3333, 1.0, 0.2467], ["H", 0.1667, 0.1667, 0.2467], ["H", 0.3333, 0.5, 0.2467], ["H", 0.5, 0.8333, 0.2467], ["H", 0.6667, 0.6667, 0.2467], ["H", 0.6667, 0.1667, 0.2467], ["H", 0.8333, 0.5, 0.2467], ["H", 0.0, 0.8333, 0.2467], ["H", 1.0, 0.3333, 0.2467], ["O", 0.4503, 0.8273, 0.7179], ["O", 0.8817, 0.2788, 0.7799], ["O", 0.2997, 0.4007, 0.6568], ["O", 0.4933, 0.992, 0.9648], ["Al", 0.3391, 0.854, 0.9503], ["O", 0.8394, 0.6437, 0.6137], ["O", 0.5251, 0.3364, 0.9144], ["O", 0.4783, 0.5085, 0.7365], ["O", 0.1634, 0.3119, 0.7511], ["O", 0.8227, 0.555, 0.9126], ["O", 0.0607, 0.367, 0.9127], ["Ca", 0.4976, 0.0524, 0.7162], ["Ca", 0.8746, 0.2285, 0.8878], ["O", 0.7653, 0.2435, 0.8502], ["Al", 0.5871, 0.8435, 0.696], ["O", 0.5303, 0.0295, 0.6146], ["Al", 0.2517, 0.9159, 0.8901], ["Ca", 0.825, 0.1103, 0.7461], ["O", 0.6589, 0.6579, 0.7815], ["Al", 0.3636, 0.2547, 0.8932], ["Ca", 0.5254, 0.1712, 0.8486], ["Al", 0.6883, 0.1871, 0.6234], ["Ca", 0.4568, 0.5043, 0.69], ["O", 0.4007, 0.6224, 0.8558], ["Al", 0.9659, 0.3335, 0.9451], ["O", 0.2498, 0.9316, 0.7176], ["O", 0.0853, 0.8534, 0.9064], ["O", 0.1854, 0.8262, 0.6137], ["O", 0.3589, 0.9004, 0.9157], ["O", 0.9834, 0.0158, 0.7496], ["O", 0.7419, 0.2137, 0.7142], ["O", 0.4862, 0.4914, 0.6132], ["Ca", 0.938, 0.9692, 0.6987], ["O", 0.0627, 0.2362, 0.8269], ["O", 0.9687, 0.9889, 0.9588], ["O", 0.2673, 0.1469, 0.7698], ["O", 0.4235, 0.2291, 0.8163], ["Al", 0.8173, 0.4725, 0.9455], ["Ca", 0.3353, 0.0029, 0.6386], ["Ca", 0.1011, 0.3668, 0.7895], ["Ca", 0.7852, 0.4504, 0.7029], ["Ca", 0.1628, 0.1753, 0.6388], ["O", 0.8481, 0.1697, 0.9641], ["O", 0.2597, 0.5177, 0.7097], ["Al", 0.824, 0.4229, 0.8477], ["O", 0.1368, 0.3477, 0.9599], ["O", 0.9886, 0.5004, 0.8633], ["O", 0.586, 0.3808, 0.7745], ["O", 0.1705, 0.3413, 0.6099], ["Ca", 0.5076, 0.672, 0.9391], ["Ca", 0.1742, 0.1081, 0.8155], ["O", 0.3443, 0.5225, 0.911], ["O", 0.6548, 0.345, 0.9629], ["O", 0.3359, 0.1705, 0.6142], ["O", 0.3176, 0.5786, 0.7682], ["Ca", 0.1685, 0.4533, 0.8504], ["Ca", 0.2011, 0.6935, 0.7133], ["Al", 0.2325, 0.6608, 0.7813], ["Al", 0.6234, 0.531, 0.7558], ["Al", 0.257, 0.0577, 0.6939], ["Al", 0.4474, 0.548, 0.8814], ["Ca", 0.1738, 0.029, 0.9396], ["O", 0.3419, 0.7017, 0.9613], ["O", 0.002, 0.0078, 0.612], ["O", 0.677, 0.426, 0.8625], ["Al", 0.6619, 0.4846, 0.8947], ["O", 0.2318, 0.2305, 0.9159], ["O", 0.5478, 0.0151, 0.8242], ["O", 0.8507, 0.8499, 0.6617], ["Al", 0.8233, 0.0113, 0.9487], ["O", 0.3594, 0.831, 0.7886], ["O", 0.6191, 0.6198, 0.8969], ["O", 0.7202, 0.8843, 0.7203], ["O", 0.2205, 0.8012, 0.863], ["O", 0.7409, 0.2578, 0.6564], ["Al", 0.7661, 0.1593, 0.6818], ["Al", 0.1541, 0.1535, 0.7446], ["Al", 0.5207, 0.9879, 0.789], ["O", 0.9699, 0.4796, 0.9625], ["O", 0.4919, 0.4864, 0.9622], ["Ca", 0.6232, 0.1223, 0.9321], ["O", 0.6617, 0.8311, 0.6131], ["Ca", 0.0064, 0.8356, 0.6357], ["O", 0.8331, 0.5146, 0.8173], ["Ca", 0.224, 0.9143, 0.7643], ["O", 0.833, 0.6316, 0.9619], ["O", 0.7811, 0.0383, 0.916], ["Ca", 0.8668, 0.7686, 0.9258], ["O", 0.4015, 0.3813, 0.8688], ["O", 0.9982, 0.5322, 0.6818], ["O", 0.6284, 0.9881, 0.6736], ["O", 0.6871, 0.8516, 0.962], ["O", 0.6743, 0.3293, 0.6111], ["O", 0.1556, 0.9931, 0.6644], ["Ca", 0.0994, 0.3924, 0.6796], ["Ca", 0.8533, 0.49, 0.643], ["Ca", 0.8561, 0.4631, 0.7731], ["O", 0.6682, 0.493, 0.6691], ["Ca", 0.4892, 0.8201, 0.6369], ["O", 0.4773, 0.0887, 0.7676], ["Al", 0.4429, 0.2168, 0.7808], ["O", 0.3317, 0.6335, 0.6138], ["O", 0.4267, 0.1449, 0.6793], ["Ca", 0.6776, 0.6691, 0.6416], ["Ca", 0.6023, 0.4824, 0.818], ["O", 0.7859, 0.5762, 0.7411], ["O", 0.191, 0.8552, 0.9632], ["Ca", 0.8315, 0.0068, 0.6373], ["O", 0.3611, 0.1859, 0.9633], ["Al", 0.4988, 0.3403, 0.9506], ["Al", 0.3249, 0.4764, 0.624], ["Ca", 0.5117, 0.3248, 0.6429], ["Ca", 0.0539, 0.7034, 0.8283], ["O", 0.3426, 0.0961, 0.8813], ["Al", 0.2105, 0.371, 0.9259], ["O", 0.8182, 0.3252, 0.9252], ["O", 0.8284, 0.1768, 0.6104], ["Ca", 0.8015, 0.1314, 0.815], ["O", 0.531, 0.7095, 0.6713], ["O", 0.0669, 0.8785, 0.8011], ["O", 0.193, 0.1547, 0.7101], ["O", 0.6636, 0.9755, 0.7777], ["O", 0.1686, 0.5839, 0.8136], ["O", 0.9261, 0.1602, 0.6775], ["Al", 0.3015, 0.4728, 0.7406], ["Ca", 0.3846, 0.791, 0.8369], ["Ca", 0.5513, 0.7666, 0.7554], ["Ca", 0.0584, 0.6195, 0.9005], ["Ca", 0.8859, 0.8046, 0.7697], ["O", 0.1057, 0.66, 0.7599]]}, "definitions": "The barrier for holes is the channel's valence edge less the insulator's, and that for electrons is the insulator's conduction edge less the channel's. By our own rule, the glass's valence edge passes over one filled level for every 20 anions, which in oxides usually puts it 0.2 to 0.7 eV under the highest, and with nitrogen can put it further. Its conduction edge passes over up to as many empty levels that are spread over fewer than ten atoms.", "run_times": ["r²SCAN and HSE06 on the channel's crystal (4 atoms): 11 s on 16 vCPUs (Intel Xeon).", "melt, quench and vibrations of the glass with PET-MAD, 6 runs (121 atoms): 2,445 to 3,901 s each on 4 vCPUs (AMD EPYC).", "r²SCAN relaxation of the glass in the DFT code, 6 runs (121 atoms): 90 to 848 s each on 16 vCPUs (AMD EPYC).", "levels of the glass in the DFT code, once with HSE06 and twice with dielectric-dependent PBE0, 6 runs (121 atoms): 281 to 535 s each on 16 vCPUs (AMD EPYC, Intel Xeon).", "melt and quench of the insulator on the channel with PET-MAD, 10 runs (298 atoms): 1,036 to 2,084 s each on 16 vCPUs (AMD EPYC, Intel Xeon).", "r²SCAN relaxation of the stack in the DFT code, 10 runs (388 atoms): 437 to 1,023 s each on 16 vCPUs (Intel Xeon)."]}